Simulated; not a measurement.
{"formula": "BaSr3Zr4Se12", "space_group": "Pm", "property": "orbital make-up of the electronic states", "method": {"name": "r²SCAN+rVV10, with Löwdin's projections of the states", "program": "our DFT code", "known_error": "In our tests on 61 crystals, our DFT code and VASP agreed within 0.05 eV on a centre and 1 point on a share nine times in ten, but another choice of orbitals often changes a share by 10 to 60% of itself, and typically moves a centre by 0.1 eV, or by 0.3 for an early metal's d and 0.7 for a metal's p."}, "notes": ["Our DFT code projects the states on free atoms' orbitals, made orthogonal by Löwdin's method, and our own script averages over energy, so counts and shares are approximate.", "A shell's centre is the mean energy of the middle 80% of its filled states, over all its element's atoms, and its marks are the means around their 10% and 90% points. Its count includes its share of the bonds, so a formally empty shell has one too.", "Energies are from the valence-band top, and states are counted down to −17 eV. A shell may have gaps between its marks, so its centre is a mean and needn't be a level. Weight in a distant band can pull a mark far out, and the centre too.", "The shares of the highest filled and the lowest empty state are means over any states that are degenerate with them. Those within 0.3 eV can differ, since a flatter band nearby can outweigh that state.", "The rest of the states lies in shells that aren't named, such as most elements' outer s, or in no orbital, as between the atoms. Most metals' empty p shells aren't projected on, so their neighbours' counts and shares take in part of that weight.", "The empty d shells of Ba and Sr are projected on for the shares, and not for the counts.", "The d shells of Ba and Sr are wide enough to take in part of the neighbours' states, so their weight in the filled states can be too high.", "These states are calculated without spin–orbit coupling, which would split Ba 5p and Se 4p."], "caution": "The crystal's structure or ground state is in some doubt; see the notes after the results.", "values": {"filled_shells": {"Ba 5p": {"electrons_per_atom": 6.0, "centre_eV": -12.98, "lower_mark_eV": -13.7, "upper_mark_eV": -12.0}, "Zr 4d": {"electrons_per_atom": 2.6, "centre_eV": null, "lower_mark_eV": null, "upper_mark_eV": -1.6}, "Se 4p": {"electrons_per_atom": 4.9, "centre_eV": -2.54, "lower_mark_eV": -4.1, "upper_mark_eV": -1.1}}, "shares_within_0.3_eV_of_the_valence_band_top_percent": {"Se 4p": 91, "Zr 4d": 5, "Sr 4d": 1, "the rest": 2}, "shares_within_0.3_eV_of_the_conduction_band_bottom_percent": {"Zr 4d": 70, "Se 4p": 11, "Sr 4d": 8, "Ba 5d": 4, "the rest": 7}, "shares_of_the_highest_filled_state_percent": {"Se 4p": 91, "Zr 4d": 6, "Sr 4d": 1, "the rest": 2}, "shares_of_the_lowest_empty_state_percent": {"Zr 4d": 65, "Sr 4d": 13, "Se 4p": 10, "Ba 5d": 6, "the rest": 6}}, "structure": {"cell": {"a": 8.974, "b": 3.983, "c": 14.623, "beta": 90.08}, "sites": [["Ba", "1a", 0.0009, 0, 0.0008], ["Sr", "1a", 0.4959, 0, 0.8529], ["Sr", "1b", 0.3735, 0.5, 0.4988], ["Sr", "1b", 0.8696, 0.5, 0.3549], ["Zr", "1a", 0.2635, 0, 0.2401], ["Zr", "1a", 0.7625, 0, 0.6191], ["Zr", "1b", 0.105, 0.5, 0.7302], ["Zr", "1b", 0.5957, 0.5, 0.1191], ["Se", "1a", 0.1415, 0, 0.3991], ["Se", "1a", 0.2729, 0, 0.6601], ["Se", "1a", 0.4037, 0, 0.0711], ["Se", "1a", 0.6427, 0, 0.4583], ["Se", "1a", 0.7653, 0, 0.1889], ["Se", "1a", 0.9164, 0, 0.7822], ["Se", "1b", 0.0911, 0.5, 0.174], ["Se", "1b", 0.2327, 0.5, 0.8886], ["Se", "1b", 0.4542, 0.5, 0.2868], ["Se", "1b", 0.5945, 0.5, 0.6892], ["Se", "1b", 0.713, 0.5, 0.9582], ["Se", "1b", 0.9505, 0.5, 0.568]], "relaxed_in": "r²SCAN+rVV10", "starting_structure": "a calculated one from the Materials Project"}, "ground_state": {"method": "r²SCAN+rVV10", "program": "our DFT code", "energy_above_hull_meV_per_atom": 0, "magnetic_order": "none"}, "notes_on_the_results": {"notes": ["Part of Zr 4d lies far down, among the s bands, which pull its lower mark down to −9.2 eV, and can pull its centre too, which comes out at −3.30 eV, so neither is given as a value.", "The highest energy at which Ba 5p holds most of the states is −13.70 eV, with no empty range between that and the next filled states.", "The remaining notes are on the crystal's structure and ground state.", "In r²SCAN+rVV10, a gap as narrow as this crystal's is often half the real one, or less."]}, "run_times": {"this_property": ["Our DFT code, r²SCAN+rVV10 single point with density of states, 2 runs (20 atoms, 96 k-points, 392-point k-mesh for the density of states): 3.2 to 3.3 min each on 16 vCPUs (AMD EPYC).", "Of these, the runs added for the analysis of the shells (methods run: r²SCAN+rVV10) used 52 vCPU-minutes.", "Of these, the runs added for the analysis of the band edges (methods run: r²SCAN+rVV10) used 53 vCPU-minutes.", "A calculation may also rest on runs that weren't added for it."]}}